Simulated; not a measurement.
{"formula": "MnZr2S4", "space_group": "Cm", "property": "band gap", "method": {"name": "HSE06, without phonons or spin–orbit coupling", "program": "dft", "known_error": "In our tests HSE06 left no gap in two magnets that are measured to have one of about 1 eV or more."}, "notes": ["The calculation keeps the crystal's symmetry, so it could miss a gap that needs orbitals or charges to order, or atoms to pair.", "The remaining notes are on the crystal's structure and ground state.", "Without a U, r²SCAN can turn an insulating sulfide or selenide with moments into a metal, as r²SCAN did GaV₄S₈ in our tests, though most such metals had no gap in HSE06 either.", "r²SCAN can give a metal moments that are too large, or that the real one lacks, and can choose the wrong order."], "caution": "The crystal's structure or ground state is in some doubt; see the notes after the results.", "values": {"band_gap_eV": 0.0}, "structure": {"cell": {"a": 13.911, "b": 3.722, "c": 6.355, "beta": 117.37}, "sites": [["Mn", "2a", 0, 0, 0], ["Zr", "2a", 0.193, 0, 0.5164], ["Zr", "2a", 0.6915, 0, 0.0423], ["S", "2a", 0.0749, 0, 0.7413], ["S", "2a", 0.3133, 0, 0.3155], ["S", "2a", 0.5649, 0, 0.249], ["S", "2a", 0.8092, 0, 0.8107]], "relaxed_in": "r²SCAN", "starting_structure": "a guess, made by putting other elements into another crystal's structure, and relaxing or resizing it with learned potentials"}, "ground_state": {"method": "r²SCAN", "program": "dft", "energy_above_hull_meV_per_atom": 71, "band_gap_eV": 0.0, "magnetic_order": "ferrimagnetic", "kind_of_order_is_decided_in_this_method": false}, "notes_on_the_results": {"notes": ["The valence and conduction bands overlap, by at least 0.57 eV.", "It isn't counted as a half-metal in HSE06: the majority spin has a gap of 1.83 eV, but the Fermi level lies at or beyond its upper edge.", "The remaining notes are on the crystal's structure and ground state.", "Another structure of this formula, one from Alexandria in space group C2/m, lies 40 meV per atom below the crystal.", "The magnetic order is undecided, since the lowest states are too close to rank with confidence."]}, "run_times": {"this_property": ["HSE06 single point with band energies, 2 runs (7 atoms, 135 k-points, bands at 15 k-points, spin-polarised): 51 to 52 s each on 16 vCPUs (AMD EPYC).", "PBEsol+U single point, 2 runs (7 atoms, 16 k-points, spin-polarised): 6 s each on 4 vCPUs (AMD EPYC).", "PBEsol+U search for the lowest filling of the orbitals (7 atoms, 16 k-points, spin-polarised, light settings): 4 s on 4 vCPUs (AMD EPYC).", "Together these used 29 vCPU-minutes."]}}